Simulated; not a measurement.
{"formula": "Mg2Pt2ZnSi", "space_group": "Ibam", "property": "optical response and colour of a metal", "method": {"name": "r²SCAN", "program": "dft", "known_error": "In our tests on 21 metals, its reflectance near 633 nm missed the measured one by 4 percentage points in the median, but by 19 to 28 in copper, TiN and AuAl₂, and in an earlier test by 38 in VN."}, "notes": ["The spectrum is that of independent particles, without local fields or spin–orbit coupling. The free electrons' damping isn't calculated, but taken as 0.1 eV. The transitions between bands are smeared by 0.1 eV, and their lifetimes, which would smooth peaks and dips, are left out.", "A reflectance is a flat surface's at normal incidence, and the colour is that of its mirror reflection in daylight. They and ε are means over polarisations. The film is free-standing and has that mean ε, and the sunlight is AM1.5G. The sphere is far smaller than the wavelength, and a value for a range is a mean over photon energy.", "The lowest plasmon is taken as the first energy at which ε₁ rises through zero with an ε₂ under 2, or under 5 if that zero is sharp. The strongest peak of energy loss can lie far higher."], "values": {"unscreened_plasma_energy_of_free_electrons_eV": 4.99, "least_unscreened_plasma_energy_over_polarisations_eV": 4.02, "polarisation_of_plasmon_and_onset": "along b", "lowest_plasmon_eV": 3.25, "interband_onset_eV": null, "width_of_clear_window_above_plasmon_eV": 0.0, "reflectance_percent": {"450 nm": 63, "550 nm": 66, "633 nm": 68, "650 nm": 67}, "permittivity_at_633_nm": {"ε1": -11, "ε2": 20}, "interband_ε2": {"0.5 eV": 74, "0.75 eV": 53, "1 eV": 40, "1.25 eV": 36, "1.5 eV": 26, "2 eV": 19, "3 eV": 6.9, "5 eV": 5.9}, "plasmonic_quality_−ε1/ε2_at_633_nm": 0.57, "colour_CIELAB": {"L*": 85, "a*": 1, "b*": 3, "C*": 3}, "sunlight_absorbed_by_an_opaque_piece_percent": 31, "daylight_through_a_10_nm_film_percent": 26, "width_of_hyperbolic_range_eV": 0.0, "absorption_of_a_small_sphere_in_water_um2_per_um3": {"400 to 700 nm": 22, "700 to 1350 nm": 3.9}, "mean_interband_ε2_from_800_to_2500_nm": 44}, "structure": {"cell": {"a": 5.358, "b": 14.249, "c": 5.238}, "sites": [["Mg", "8j", 0.1923, 0.1867, 0], ["Pt", "8j", 0.1996, 0.383, 0], ["Zn", "4a", 0, 0, 0.25], ["Si", "4b", 0.5, 0, 0.25]], "relaxed_in": "r²SCAN", "starting_structure": "a calculated one from the Alexandria database"}, "ground_state": {"method": "r²SCAN", "program": "dft", "energy_above_hull_meV_per_atom": 94, "magnetic_order": "none"}, "notes_on_the_results": {"notes": ["The free electrons' plasma energy is 4.99 eV (4.0 along a, 5.6 along b and 5.2 along c). The plasmon is given for light polarised along b, where the crystal conducts best. With the transitions between bands, the lowest plasmon lies at 3.25 eV, where that polarisation's ε₁ rises through zero and ε₂, with the free electrons' part, is 4.0. With such a loss a zero counts only if its width is under a fifth of its energy, and this one's width is 0.57 eV. By axis, the lowest plasmons are: none under 8 eV (a zero at 7.45 eV is too damped) along a, 3.25 eV along b and none under 8 eV (a zero at 6.97 eV is too damped) along c.", "Up to 8 eV, the mean ε₂ of the transitions between bands has a local peak of 8.0 at 4.1 eV. For light polarised along b, the ε₂ of the transitions between bands is already over 1 at 0.3 eV, the lowest energy that is looked at, so no onset is given. It is over 1 at the plasmon, so no clear window, in which it would stay under 1, opens there.", "At 633 nm, depending on the polarisation, it reflects 65% along a, 74% along b and 65% along c, a contrast of 9 points.", "Between 0.5 and 5 eV, a small sphere of it in water absorbs with its most prominent peak at 3.08 eV, where its cross-section for each volume is 52 μm² per μm³ and ε is −2.3 + 3.9i for the polarisation that absorbs most. By 5 eV that cross-section has risen further, to 85. The sphere's plasmon needs ε₁ near −3.5 and a small ε₂.", "From 6.97 eV to 8 eV, the highest that is looked at, ε₁ is negative for one polarisation and positive for another, and that is the widest of several such stretches. But to count as hyperbolic it has to be larger in size than ε₂ in both, and no such range is 0.05 eV wide. Within that stretch it comes nearest at 7.50 eV, where ε is 0.05 + 2.9i along a, −0.58 + 4.0i along b and 0.64 + 4.5i along c."]}, "run_times": {"this_property": ["r²SCAN single point with independent-particle optics (12 atoms, 288 k-points, 144-point k-mesh for the optics, 154 bands, k·p interpolation between the k-points): 2.9 min on 4 vCPUs (Intel Xeon)."]}}